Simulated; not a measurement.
{"what": "the N 1s, Al 2p and Ga 2p XPS lines at a defect", "defect": "interstitial H", "place": "5.0 Å into the Al₀.₂₅Ga₀.₇₅N from interface 1, the Ga face, (0001), of GaN under Al₀.₂₅Ga₀.₇₅N", "stack": "Al₀.₂₅Ga₀.₇₅N on GaN(0001)", "series": ["XPS lines: interstitial H in a stack of Al₀.₂₅Ga₀.₇₅N on GaN(0001), by its depth at interface 2, the N face, (000-1), of GaN against Al₀.₂₅Ga₀.₇₅N"], "model": "The clean cell has 320 atoms and is 12.7 × 11.0 Å in the plane. It repeats 13 Å of GaN and 13 Å of Al₀.₂₅Ga₀.₇₅N, with no vacuum. The cell is a coherent (0001) superlattice of 13 Å of GaN and 13 Å of Al₀.₂₅Ga₀.₇₅N, with GaN's r²SCAN lattice constant in the plane (a = 3.184 Å). The Al₀.₂₅Ga₀.₇₅N is stretched by 0.7%. An alloy is ordered, so that each site's four neighbours have their sublattice's mean composition, and its band edges differ somewhat from a random one's. The stack has no carriers to screen its interfaces' polarisation charges, so each layer has a field, and there is no electron gas. It was built from the ideal lattices, and r²SCAN relaxed its atoms and its period.", "method": "XPS binding energies by ΔSCF in VASP 6.6.1, with plane waves to 420 eV and PAW potentials, in the screened hybrid HSE06, the meta-GGA r²SCAN and the GGA PBEsol, each self-consistent. A binding energy is the total energy with one core electron taken from one atom, less the ground state's, with the atoms held. The valence electrons relax about the hole. The hole is spherical and has no spin, and the other core electrons are frozen, so there are no multiplets, spin–orbit splittings, satellites or widths. The structures were relaxed beforehand in our DFT code's HSE06. The runs have the one k-point (¼, ¼, ¼). The electron leaves the cell, and the hole's periodic images are removed by this study's own solution of Komsa and Pasquarello's model, with the layers' calculated optical permittivities. That leaves a lone hole at its nearest interface, with the thick layer on each side going on for ever, and with any layer of under 8.5 Å between them as it is. No layer has free carriers. The defect has the lowest form that a search found near its site, from starts that were built by rule or proposed by learned potentials. It's named as it was built, and its bonds show what it became. Only a few of the added and near atoms have a hole. Most near ones were picked for a bond to an added atom or for the largest change of their potential in our DFT code, so they aren't typical. Each charge has the spin that a search for lower electronic states found in our DFT code, and keeps it with the hole. Of the charges that stayed at the defect, those given are up to three that HSE06 has lowest as the Fermi level crosses the gap of GaN, with the one at its top, and the neutral one of a bare O vacancy. None under −4 was tried, and those over +4 only for some impurities and added protons. The defect's own images are removed by that model too, with static permittivities, and its cell is lined up with the clean stack at the far atoms. The PAW files are Al_GW, Ga_d, H and N. VASP's warning from BRMIX comes once, as a charged cell's run starts from neutral atoms' densities, and is harmless there. Where mixing didn't settle, a run went on by direct minimisation, and any error from FEXCP is that first try's.", "known_errors": "Against measurements, this study's HSE06 values (r²SCAN's at metals) were off on average by 0.32 eV (28.4%) in 55 shifts of atoms at interfaces or defects (with the right sign in 50 of the 51 of 0.3 eV or more), 0.33 eV (12.1%) in 16 shifts between layers (with the right sign in 16 of the 16 of 0.3 eV or more) and 0.42 eV (42% of a typical shift of 1 eV) in 38 lines counted from another element's or from a metal's Fermi level. Our marks are 25% with nine right signs in ten for each of the first two groups, and 0.5 eV for the third. By those, the first misses. Without GeO₂'s values, whose miss led us to change Ge's PAW file, the first group was 0.29 eV (26.6%) off, and the first misses. 49 more measured values have no calculated one. A measured peak's assignment to a bonding is itself often inferred, and some were measured on another shell, as Ga's and Ge's 3d. Of the shifts in the first two groups, Ga's 6 were 0.39 eV (55%) off, too small. As a test of the frozen core, HSE06's shifts between gas molecules were set against all-electron ΔSCF in PySCF: N 1s was, on average over 5 shifts, 0.07 eV (2%) off; Al 2p was, on average over 2 shifts, 0.15 eV (12%) off; Ga 2p was, on average over 2 shifts, 0.08 eV (5%) too large. In r²SCAN, a cell of twice the area moved six shifts in three clean stacks by up to 0.04 eV (4% of a shift of 1 eV), and a 4 × 4 mesh of k-points by up to 0.01. A shift between two layers includes this model's interface dipole. Its error can only be judged from the band offsets, which have the functional's own error too. Over this study's defects the size checks average 0.02, 0.03 and 0.07 eV at charges 0, ±1 and ±2 (about 9, 3 and 6% of the initial-state changes), though far-reaching forms have none. At ±3 and ±4, where few have one, the correction for the defect's images averages 0.4 eV (25%). No higher charge has one, so those are the least sure. ", "conventions": "A shift is positive where the binding energy is higher, and counts from a layer's mean line in the clean stack: N 1s and Ga 2p from that of the GaN and Al 2p from that of the Al₀.₂₅Ga₀.₇₅N. A mean line is that of the layer's regular inner atoms, with their mean initial state and the mean screening of up to three of them. A shift's initial-state part is that of the core's Kohn–Sham level in the ground state, and its final-state part is the rest, which comes from how the hole is screened. Each binding energy is calculated as a difference from the same line in a gas, and put on an absolute scale by the measured N 1s at 405.56 eV in NH₃ (as given in Huang, J. Chem. Theory Comput., 20, 7990, 2024) and Al 2p at 79.33 eV in Al(C₅H₇O₂)₃ (as given in Schaaf, Lawrence Berkeley Laboratory preprint LBL-4176, 1975, on an old scale that is probably about 0.2 eV low). A shift uses no measured value. The valence edge of GaN is its bulk's, at the layer's middle in the clean stack, in each functional's own bands, and a crystal's includes spin–orbit coupling. Its distance from this cell's last filled level is our DFT code's, with r²SCAN's for PBEsol. A measurement from the Fermi level is higher by that level's height over the edge. An IAO charge is an atom's charge in our DFT code's intrinsic atomic orbitals, in HSE06, without the hole. Atoms keep their numbers in the clean stack. A depth counts from the plane that divides two layers, which an interface's own atoms can lie on either side of. Interface 1 is the Ga face, (0001), of GaN under Al₀.₂₅Ga₀.₇₅N. Interface 2 is the N face, (000-1), of GaN against Al₀.₂₅Ga₀.₇₅N. Added atoms follow the last. A change is an atom's binding energy with the defect, less its own in the clean stack. Places in Å count from the defect's centre, with z across the layers. A size check is what a cell of twice the area, relaxed again, would add to a line's initial-state part, going by the potential at that atom in our DFT code's HSE06. The values don't include it.", "mean_lines_of_the_clean_stack": [{"line": "Ga 2p", "layer": "GaN", "inner_atoms": 48, "of_which_a_hole_counts_in_the_mean": 1, "shift_eV": "the zero", "Ga 2p binding energy from the valence edge of GaN, less that of gaseous GaCl₃ from the vacuum, eV": {"HSE06": -11.14, "r²SCAN": -10.56, "PBEsol": -10.24}, "standard_deviation_of_their_initial_state_shifts_in_PBEsol_eV": 0.02, "slope_of_the_layer's_initial_state_shifts_along_z_in_PBEsol_eV_per_nm": 0.08, "part of the line that is screening by the other layers, in the continuum model, eV": 0.0}, {"line": "N 1s", "layer": "GaN", "inner_atoms": 48, "of_which_a_hole_counts_in_the_mean": 1, "shift_eV": "the zero", "N 1s binding energy from the valence edge of GaN, eV": {"HSE06": 395.25, "r²SCAN": 395.71, "PBEsol": 396.17}, "standard_deviation_of_their_initial_state_shifts_in_PBEsol_eV": 0.02, "slope_of_the_layer's_initial_state_shifts_along_z_in_PBEsol_eV_per_nm": 0.08, "part of the line that is screening by the other layers, in the continuum model, eV": 0.0}, {"line": "Al 2p", "layer": "Al₀.₂₅Ga₀.₇₅N", "inner_atoms": 12, "of_which_a_hole_counts_in_the_mean": 1, "shift_eV": "the zero", "Al 2p binding energy from the valence edge of GaN, eV": {"HSE06": 71.57, "r²SCAN": 72.12, "PBEsol": 72.41}, "standard_deviation_of_their_initial_state_shifts_in_PBEsol_eV": 0.02, "slope_of_the_layer's_initial_state_shifts_along_z_in_PBEsol_eV_per_nm": -0.09, "part of the line that is screening by the other layers, in the continuum model, eV": 0.0}, {"line": "Ga 2p", "layer": "Al₀.₂₅Ga₀.₇₅N", "inner_atoms": 36, "of_which_a_hole_counts_in_the_mean": 1, "shift_eV": {"HSE06": 0.1, "r²SCAN": 0.1, "PBEsol": 0.1}, "Ga 2p binding energy from the valence edge of GaN, less that of gaseous GaCl₃ from the vacuum, eV": {"HSE06": -11.04, "r²SCAN": -10.46, "PBEsol": -10.14}, "standard_deviation_of_their_initial_state_shifts_in_PBEsol_eV": 0.02, "slope_of_the_layer's_initial_state_shifts_along_z_in_PBEsol_eV_per_nm": -0.09, "part of the line that is screening by the other layers, in the continuum model, eV": 0.0}, {"line": "N 1s", "layer": "Al₀.₂₅Ga₀.₇₅N", "inner_atoms": 48, "of_which_a_hole_counts_in_the_mean": 1, "shift_eV": {"HSE06": -0.06, "r²SCAN": -0.05, "PBEsol": -0.06}, "N 1s binding energy from the valence edge of GaN, eV": {"HSE06": 395.19, "r²SCAN": 395.66, "PBEsol": 396.1}, "standard_deviation_of_their_initial_state_shifts_in_PBEsol_eV": 0.03, "slope_of_the_layer's_initial_state_shifts_along_z_in_PBEsol_eV_per_nm": -0.09, "part of the line that is screening by the other layers, in the continuum model, eV": 0.0}], "the_same_atoms_in_the_clean_stack": [{"atom": "N230", "place": "6.1 Å into the Al₀.₂₅Ga₀.₇₅N from interface 1", "bonds_angstrom": {"Al242": 1.899, "Ga250": 1.956, "Ga256": 1.956, "Ga214": 1.958}, "iao_charge": -0.91, "N 1s shift, eV": {"HSE06": -0.04, "r²SCAN": -0.03, "PBEsol": -0.05}, "parts_of_PBEsol's_shift_eV": {"initial_state": -0.18, "final_state": 0.13}}, {"atom": "Al210", "place": "4.2 Å into the Al₀.₂₅Ga₀.₇₅N from interface 1", "bonds_angstrom": {"N226": 1.893, "N206": 1.9, "N198": 1.9, "N202": 1.9}, "iao_charge": 1.08, "Al 2p shift, eV": {"HSE06": 0.03, "r²SCAN": 0.03, "PBEsol": 0.02}, "parts_of_PBEsol's_shift_eV": {"initial_state": 0.03, "final_state": -0.01}}, {"atom": "Ga214", "place": "4.2 Å into the Al₀.₂₅Ga₀.₇₅N from interface 1", "bonds_angstrom": {"N194": 1.952, "N208": 1.955, "N202": 1.955, "N230": 1.958}, "iao_charge": 0.85, "Ga 2p shift, eV": {"HSE06": 0.12, "r²SCAN": 0.12, "PBEsol": 0.11}, "parts_of_PBEsol's_shift_eV": {"initial_state": 0.07, "final_state": 0.04}}, {"atom": "Ga218", "place": "4.2 Å into the Al₀.₂₅Ga₀.₇₅N from interface 1", "bonds_angstrom": {"N194": 1.952, "N198": 1.955, "N205": 1.955, "N234": 1.958}, "iao_charge": 0.85, "Ga 2p shift, eV": {"HSE06": 0.12, "r²SCAN": 0.12, "PBEsol": 0.11}, "parts_of_PBEsol's_shift_eV": {"initial_state": 0.07, "final_state": 0.04}}], "with_the_defect": [{"charge": "+1", "net_spin_moment_mu_B": 0, "Fermi levels at which our DFT code's HSE06 has it lowest of the charges that stayed at the defect, in eV over the valence edge of GaN where that layer comes nearest, in a gap of 3.21 eV": [0.0, 2.82], "place": "5.4 Å into the Al₀.₂₅Ga₀.₇₅N from interface 1", "new_bonds_angstrom": {"N166–Ga214": 2.34, "Ga214–H321": 1.94, "N230–H321": 1.01}, "broken_bonds_angstrom": {"Ga214–N230": 2.94}, "atoms_with_a_hole": [{"atom": "N230", "which": "bonded to the added H", "place": "6.4 Å into the Al₀.₂₅Ga₀.₇₅N from interface 1", "bonds_angstrom": {"H321": 1.005, "Al242": 1.912, "Ga250": 1.969, "Ga256": 1.969}, "iao_charge": -0.84, "N 1s shift, eV": {"HSE06": 1.27, "r²SCAN": 1.27, "PBEsol": 1.08}, "parts_of_PBEsol's_shift_eV": {"initial_state": 0.56, "final_state": 0.52}, "change_eV": {"HSE06": 1.31, "r²SCAN": 1.3, "PBEsol": 1.12}, "parts_of_PBEsol's_change_eV": {"initial_state": 0.74, "final_state": 0.38}, "size_check_eV": 0.03}, {"atom": "Al210", "which": "3.4 Å from the defect's centre", "place": "4.2 Å into the Al₀.₂₅Ga₀.₇₅N from interface 1", "bonds_angstrom": {"N226": 1.892, "N198": 1.897, "N206": 1.897, "N202": 1.911}, "iao_charge": 1.09, "Al 2p shift, eV": {"HSE06": 0.41, "r²SCAN": 0.39, "PBEsol": 0.37}, "parts_of_PBEsol's_shift_eV": {"initial_state": 0.37, "final_state": 0.0}, "change_eV": {"HSE06": 0.38, "r²SCAN": 0.36, "PBEsol": 0.35}, "parts_of_PBEsol's_change_eV": {"initial_state": 0.34, "final_state": 0.01}, "size_check_eV": 0.04}, {"atom": "Ga214", "which": "bonded to the added H", "place": "3.4 Å into the Al₀.₂₅Ga₀.₇₅N from interface 1", "bonds_angstrom": {"N194": 1.885, "N202": 1.891, "N208": 1.891, "H321": 1.939, "N166": 2.339}, "iao_charge": 0.85, "Ga 2p shift, eV": {"HSE06": 1.25, "r²SCAN": 1.2, "PBEsol": 1.14}, "parts_of_PBEsol's_shift_eV": {"initial_state": 1.25, "final_state": -0.11}, "change_eV": {"HSE06": 1.13, "r²SCAN": 1.08, "PBEsol": 1.02}, "parts_of_PBEsol's_change_eV": {"initial_state": 1.17, "final_state": -0.15}, "size_check_eV": 0.03}, {"atom": "Ga218", "which": "3.4 Å from the defect's centre", "place": "4.2 Å into the Al₀.₂₅Ga₀.₇₅N from interface 1", "bonds_angstrom": {"N198": 1.951, "N205": 1.951, "N234": 1.955, "N194": 1.961}, "iao_charge": 0.86, "Ga 2p shift, eV": {"HSE06": 0.48, "r²SCAN": 0.46, "PBEsol": 0.44}, "parts_of_PBEsol's_shift_eV": {"initial_state": 0.4, "final_state": 0.04}, "change_eV": {"HSE06": 0.36, "r²SCAN": 0.34, "PBEsol": 0.32}, "parts_of_PBEsol's_change_eV": {"initial_state": 0.32, "final_state": 0.0}, "size_check_eV": 0.04}], "near_atoms_angstrom": {"H321": [0.0, 0.0, 0.0], "N230": [0.05, 0.03, 1.0], "Ga214": [0.03, 0.02, -1.94], "Ga250": [-1.63, 0.97, 1.44], "Ga256": [0.03, -1.89, 1.44], "Al242": [1.66, 0.96, 1.43], "N202": [-1.6, 0.98, -1.86], "N208": [0.05, -1.87, -1.86], "N194": [1.66, 0.96, -1.94], "N226": [-1.57, 2.76, 0.69], "N228": [1.61, -2.74, 0.69], "N238": [3.17, 0.03, 0.76], "N234": [1.61, 2.73, 0.76], "N237": [-3.19, 0.03, 0.76], "N235": [-1.57, -2.78, 0.76], "Ga221": [-3.17, 0.01, -1.19], "Ga219": [-1.58, -2.76, -1.19], "Al210": [-1.57, 2.78, -1.2], "Ga218": [1.61, 2.77, -1.19]}, "PBEsol's initial-state changes of the near atoms' lines, with no hole, eV": {"N230 1s": 0.74, "Ga214 2p": 1.17, "Ga250 2p": 0.36, "Ga256 2p": 0.36, "Al242 2p": 0.33, "N202 1s": 0.59, "N208 1s": 0.59, "N194 1s": 0.58, "N226 1s": 0.31, "N228 1s": 0.31, "N238 1s": 0.3, "N234 1s": 0.3, "N237 1s": 0.33, "N235 1s": 0.33, "Ga221 2p": 0.34, "Ga219 2p": 0.34}}, {"charge": "−1", "net_spin_moment_mu_B": 0, "Fermi levels at which our DFT code's HSE06 has it lowest of the charges that stayed at the defect, in eV over the valence edge of GaN where that layer comes nearest, in a gap of 3.21 eV": [2.83, 3.21], "place": "4.8 Å into the Al₀.₂₅Ga₀.₇₅N from interface 1", "new_bonds_angstrom": {"Al210–H321": 1.77, "Ga214–H321": 1.84, "Ga218–H321": 1.84}, "atoms_with_a_hole": [{"atom": "N230", "which": "2.3 Å from the defect's centre", "place": "6.2 Å into the Al₀.₂₅Ga₀.₇₅N from interface 1", "bonds_angstrom": {"Al242": 1.901, "Ga256": 1.918, "Ga250": 1.956, "Ga214": 1.99}, "iao_charge": -0.9, "N 1s shift, eV": {"HSE06": -0.62, "r²SCAN": -0.59, "PBEsol": -0.58}, "parts_of_PBEsol's_shift_eV": {"initial_state": -0.65, "final_state": 0.07}, "change_eV": {"HSE06": -0.58, "r²SCAN": -0.56, "PBEsol": -0.53}, "parts_of_PBEsol's_change_eV": {"initial_state": -0.48, "final_state": -0.05}, "size_check_eV": 0.0}, {"atom": "Al210", "which": "bonded to the added H", "place": "4.2 Å into the Al₀.₂₅Ga₀.₇₅N from interface 1", "bonds_angstrom": {"H321": 1.766, "N226": 1.922, "N202": 1.928, "N198": 1.929, "N206": 2.004}, "iao_charge": 1.03, "Al 2p shift, eV": {"HSE06": -0.6, "r²SCAN": -0.58, "PBEsol": -0.58}, "parts_of_PBEsol's_shift_eV": {"initial_state": -0.49, "final_state": -0.09}, "change_eV": {"HSE06": -0.63, "r²SCAN": -0.61, "PBEsol": -0.61}, "parts_of_PBEsol's_change_eV": {"initial_state": -0.52, "final_state": -0.09}, "size_check_eV": -0.01}, {"atom": "Ga214", "which": "bonded to the added H", "place": "4.2 Å into the Al₀.₂₅Ga₀.₇₅N from interface 1", "bonds_angstrom": {"H321": 1.839, "N202": 1.975, "N194": 1.976, "N230": 1.99, "N208": 2.039}, "iao_charge": 0.82, "Ga 2p shift, eV": {"HSE06": -0.59, "r²SCAN": -0.58, "PBEsol": -0.56}, "parts_of_PBEsol's_shift_eV": {"initial_state": -0.62, "final_state": 0.06}, "change_eV": {"HSE06": -0.7, "r²SCAN": -0.7, "PBEsol": -0.68}, "parts_of_PBEsol's_change_eV": {"initial_state": -0.69, "final_state": 0.01}, "size_check_eV": 0.0}, {"atom": "Ga218", "which": "bonded to the added H", "place": "4.2 Å into the Al₀.₂₅Ga₀.₇₅N from interface 1", "bonds_angstrom": {"H321": 1.841, "N198": 1.975, "N194": 1.977, "N234": 1.989, "N205": 2.043}, "iao_charge": 0.82, "Ga 2p shift, eV": {"HSE06": -0.58, "r²SCAN": -0.58, "PBEsol": -0.56}, "parts_of_PBEsol's_shift_eV": {"initial_state": -0.6, "final_state": 0.04}, "change_eV": {"HSE06": -0.7, "r²SCAN": -0.7, "PBEsol": -0.67}, "parts_of_PBEsol's_change_eV": {"initial_state": -0.68, "final_state": 0.01}, "size_check_eV": -0.01}], "near_atoms_angstrom": {"H321": [0.0, 0.0, 0.0], "Al210": [-1.43, 0.83, -0.62], "Ga214": [0.02, -1.73, -0.63], "Ga218": [1.51, 0.85, -0.63], "N226": [-1.61, 0.93, 1.29], "N234": [1.65, 0.89, 1.36], "N230": [0.05, -1.88, 1.36], "N202": [-1.65, -0.95, -1.33], "N198": [0.0, 1.9, -1.33], "N194": [1.68, -0.97, -1.4], "Ga246": [0.01, 1.81, 1.9], "Ga250": [-1.56, -0.92, 1.9], "Al242": [1.6, -0.93, 1.91], "Ga182": [0.02, 1.84, -3.24], "Ga186": [-1.59, -0.94, -3.25], "Ga221": [-3.19, -1.86, -0.67], "Al178": [1.62, -0.94, -3.26]}, "PBEsol's initial-state changes of the near atoms' lines, with no hole, eV": {"Al210 2p": -0.52, "Ga214 2p": -0.69, "Ga218 2p": -0.68, "N226 1s": -0.45, "N234 1s": -0.48, "N230 1s": -0.48, "N202 1s": -0.7, "N198 1s": -0.69, "N194 1s": -0.7, "Ga246 2p": -0.33, "Ga250 2p": -0.33, "Al242 2p": -0.29, "Ga182 2p": -0.44, "Ga186 2p": -0.44, "Ga221 2p": -0.47, "Al178 2p": -0.43}}], "agreement_of_the_functionals_on_the_changes": {"margin": 0.1, "all methods": {"on_each_atom's_sign": {"agree": 8, "disagree": 0}, "on_each_pair's_order": {"agree": 22, "disagree": 0, "too_close_to_tell": 6}}, "r²SCAN against HSE06": {"on_each_atom's_sign": {"agree": 8, "disagree": 0}, "on_each_pair's_order": {"agree": 23, "disagree": 0, "too_close_to_tell": 5}, "mean_difference": -0.0075, "mean_absolute_difference_as_percent_of_the_mean_size": 2.4, "mean_absolute_difference_in_changes_between_atoms_as_percent_of_their_mean_size": 2.8}, "PBEsol against HSE06": {"on_each_atom's_sign": {"agree": 8, "disagree": 0}, "on_each_pair's_order": {"agree": 22, "disagree": 0, "too_close_to_tell": 6}, "mean_difference": -0.0313, "mean_absolute_difference_as_percent_of_the_mean_size": 8.5, "mean_absolute_difference_in_changes_between_atoms_as_percent_of_their_mean_size": 9.6}}, "median minutes for one hole on 32 CPUs, with each functional starting from the last one's orbitals": {"PBEsol": 9.6, "r²SCAN": 7.5, "HSE06": 103.2}, "run_times": ["single points of the ground state in VASP, in PBEsol, then r²SCAN, then HSE06, 3 runs (320 to 321 atoms): 6,283 to 9,010 s each on 32 vCPUs (AMD EPYC, Intel Xeon).", "single points with a core hole in VASP, in PBEsol, then r²SCAN, then HSE06, 17 runs (320 to 321 atoms): 5,582 to 11,684 s each on 32 vCPUs (AMD EPYC, Intel Xeon)."]}